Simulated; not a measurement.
{"formula": "Zr2V2FeCo", "space_group": "Amm2", "property": "electric field gradients and quadrupole couplings", "method": {"name": "r²SCAN", "program": "dft", "known_error": "In our tests on 74 crystals, none a known magnet or with a U, 83 quadrupole couplings lay typically 10% from the measured ones, but small ones can be far off, and in four salts with nearly degenerate d orbitals Fe's Mössbauer splittings were mostly 1.6 to 3 times too large."}, "notes": ["The gradients are for atoms at rest. Vzz is the tensor's principal value of largest size. A coupling is the size of eQVzz/h, for the isotope's tabulated quadrupole moment Q (Stone, IAEA, INDC(NDS)-0833, 2021). A site's number counts its element's sites in the structure's order.", "At Zr1, Zr2, Fe and Co, a coarser mesh of k-points may change the gradient by up to a quarter, or by 0.04 × 10²¹ V/m² where it is small.", "The gradients are those of the magnetic state, whose order, uneven filling of the orbitals or slight distortion can give a site a gradient or an asymmetry that the structure's symmetry forbids. Where it makes a site's atoms differ, the largest is given. An NQR line leaves out the hyperfine field of that order, which would split it.", "The remaining notes are on the crystal's structure and ground state.", "r²SCAN puts the magnetic metals Cr, Fe and Co too low in energy beside many of their compounds, so one that has been made can seem unstable, most of all where that element is among its competing phases.", "r²SCAN can give a metal moments that are too large, or that the real one lacks, and can choose the wrong order."], "values": {"sites": {"Zr1": {"Vzz_1e21_V_per_m2": 1.8, "asymmetry": 0.39, "isotope": "91Zr", "quadrupole_coupling_size_MHz": 7.64, "highest_NQR_line_MHz": 2.23}, "Zr2": {"Vzz_1e21_V_per_m2": 3.47, "asymmetry": 0.71, "isotope": "91Zr", "quadrupole_coupling_size_MHz": 14.8, "highest_NQR_line_MHz": 4.1}, "V1": {"Vzz_1e21_V_per_m2": -1.8, "asymmetry": 0.31, "Vzz_axis": "along a", "isotope": "51V", "quadrupole_coupling_size_MHz": 2.27, "highest_NQR_line_MHz": 0.481}, "V2": {"Vzz_1e21_V_per_m2": 1.71, "asymmetry": 0.21, "Vzz_axis": "along a", "isotope": "51V", "quadrupole_coupling_size_MHz": 2.15, "highest_NQR_line_MHz": 0.459}, "V3": {"Vzz_1e21_V_per_m2": 1.17, "asymmetry": 0.47, "Vzz_axis": "along c", "isotope": "51V", "quadrupole_coupling_size_MHz": 1.47, "highest_NQR_line_MHz": 0.307}, "Fe": {"Vzz_1e21_V_per_m2": -1.08, "asymmetry": 0.65}, "Co": {"Vzz_1e21_V_per_m2": -1.99, "asymmetry": 0.7, "isotope": "59Co", "quadrupole_coupling_size_MHz": 20.3, "highest_NQR_line_MHz": 4.11}}}, "structure": {"cell": {"a": 8.166, "b": 5.189, "c": 8.801}, "sites": [["Zr", "4c", 0.1994, 0, 0], ["Zr", "4c", 0.3162, 0, 0.3334], ["V", "2a", 0, 0, 0.493], ["V", "2b", 0.5, 0, 0.8243], ["V", "4d", 0, 0.2493, 0.251], ["Fe", "4c", 0.2572, 0, 0.6642], ["Co", "4e", 0.5, 0.2475, 0.0733]], "relaxed_in": "r²SCAN", "starting_structure": "a calculated one, made by putting other elements into a structure from the Materials Project or the Crystallography Open Database and relaxing it with the learned potential PET-OMat"}, "ground_state": {"method": "r²SCAN", "program": "dft", "energy_above_hull_meV_per_atom": 52, "magnetic_order": "antiferromagnetic"}, "notes_on_the_results": {"notes": ["By Löwdin's projections, V1's d orbitals hold 4.00 electrons, and dxy + dx²−y² − (dxz + dyz)/2 − dz² is +0.10, with z along the axis of Vzz; V2's d orbitals hold 3.99 electrons, and dxy + dx²−y² − (dxz + dyz)/2 − dz² is −0.10, with z along the axis of Vzz; V3's d orbitals hold 3.98 electrons, and dxy + dx²−y² − (dxz + dyz)/2 − dz² is −0.06, with z along the axis of Vzz. These counts move charge from anions to cations, so they compare only between sites with like neighbours, and to about 0.03 electron. A positive imbalance makes Vzz more positive, but uneven p orbitals, which aren't counted, often outweigh it."]}, "run_times": {"this_property": ["r²SCAN single point with electric field gradients, 2 runs (24 atoms, spin-polarised): 3.5 min (224 k-points) and 9.4 min (480 k-points) on 16 vCPUs (AMD EPYC).", "r²SCAN single point (24 atoms, 240 k-points, spin-polarised): 5.5 min on 16 vCPUs (AMD EPYC).", "Together these used 4.9 vCPU-hours."]}}